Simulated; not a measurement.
{"formula": "HgAuSe", "space_group": "C2/m", "property": "band gap", "method": {"name": "HSE06, without phonons or spin–orbit coupling, but for the values that name the coupling", "program": "dft", "known_error": "In our tests on 27 semiconductors to which it gave under 1 eV, HSE06 missed the measured gap by 0.2 eV on average."}, "notes": ["The change that spin–orbit coupling makes to the gap is from HSE06 made self-consistent with it.", "In our tests on 16 gaps under 4 eV, HSE06 with the coupling was 0.2 eV narrower than measured on average, and it can be 1 eV narrower in an ionic crystal.", "Coordinates of k are in the reciprocal axes of the conventional cell.", "The remaining notes are on the crystal's structure and ground state.", "The ground state's two gaps alone don't show whether spin–orbit coupling has inverted the bands."], "values": {"band_gap_eV": 0.78, "gap_type": "indirect", "valence_top_at": "Γ", "conduction_bottom_at": "zone-boundary point k = (1, 0, −0.5)", "least_direct_gap_eV": 0.87, "least_direct_gap_at": "Γ", "band_gap_with_spin_orbit_eV": 0.61, "least_direct_gap_with_spin_orbit_eV": 0.78}, "structure": {"cell": {"a": 6.383, "b": 6.246, "c": 8.072, "beta": 111.84}, "sites": [["Hg", "4i", 0.111, 0, 0.3926], ["Au", "4e", 0.25, 0.25, 0], ["Se", "4i", 0.4081, 0, 0.2479]], "relaxed_in": "r²SCAN+rVV10", "starting_structure": "a calculated one from the Alexandria database"}, "ground_state": {"method": "r²SCAN+rVV10", "program": "dft", "energy_above_hull_meV_per_atom": 63, "band_gap_eV": 0.33, "band_gap_with_spin_orbit_eV": 0.19, "magnetic_order": "none"}, "notes_on_the_results": {"notes": ["The remaining notes are on the crystal's structure and ground state.", "The crystal's relaxation began in space group P-1 with 6 atoms in the primitive cell, and ended within 0.03 Å of the higher symmetry of space group C2/m."]}, "run_times": {"this_property": ["HSE06 single point with band energies, 3 runs (6 atoms): from 17 s (60 k-points, bands at 2 k-points) to 46 s (120 k-points, bands at 2 k-points) on 16 vCPUs (Intel Xeon), summing to 94 s.", "HSE06+SOC single point with band energies, 4 runs (6 atoms, 75 k-points): from 81 s (bands at 1 k-point) to 4.5 min (bands at 7 k-points) on 16 vCPUs, summing to 14 min.", "Together these used 4.1 vCPU-hours."]}}